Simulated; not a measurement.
{"formula": "PbYCuO3", "space_group": "Cmcm", "property": "relaxed structure and formation energy", "method": {"name": "r²SCAN", "program": "dft", "known_error": "On oxides and halides in our tests, it missed measured formation enthalpies by 0.07 eV per atom and volumes by 1% on average. Its competing phases and elements may have used any of our builds. Put on one zero, their energies agreed within 0.13 meV per atom in nine of ten, but about one magnetic run in fifty ended in another state."}, "notes": ["A learned potential took the relaxation's first steps, and DFT finished it. No distortion of lower symmetry was looked for, except any that an order of spins or orbitals brings, so the crystal may be unstable against one.", "The values with spin–orbit coupling rest on a further run, with no atom moved. All the others leave it out. In our tests on four compounds of Pb, formation energies lay 0.12 eV per atom below measured enthalpies on average without the coupling, and 0.03 below with it.", "The hull is built from a list of measured and predicted phases of these elements, in the same method. Most of those were relaxed by a learned potential and then loosely by DFT, which in a few left the potential's cell as it was.", "In our tests the cohesive energies of 22 transition metals missed by 0.4 eV per atom on average, and a compound carries its elements' errors in proportion.", "Without spin–orbit coupling, which lowers free atoms of Tl, Pb, Bi and Po, the cohesive energy is too high.", "A label such as O1 counts that element's sites, in the structure's order.", "The formation energy is relative to fcc Pb, hcp Y (ferromagnetic in r²SCAN, unlike the real metal; the moments lower that metal by about 40 meV per Y atom), fcc Cu and O₂ molecules.", "Our list of phases has no other structure of this formula, so none was compared.", "r²SCAN binds monovalent Cu in oxides too weakly against divalent Cu and the metal, by about 0.1 eV for each Cu atom in our test against measurement. So it makes Cu₂O unstable against CuO and Cu, though the real one is stable.", "r²SCAN puts Cu's and Ag's filled d levels too high, so such a compound's gap is typically 0.8 to 1.5 eV too narrow, and can close.", "With spin–orbit coupling a gap in r²SCAN is usually too narrow, so it needn't be nearer the real one than the gap without."], "values": {"formation_energy_eV_per_atom": -2.092, "energy_above_hull_meV_per_atom": 66, "cohesive_energy_eV_per_atom": 5.32, "band_gap_eV": 2.21, "gap_is_direct": false, "least_direct_gap_eV": 2.37, "density_g_per_cm3": 6.98, "volume_Å3_per_atom": 16.17, "magnetic_order": "none", "formation_energy_with_spin_orbit_eV_per_atom": -2.048, "band_gap_with_spin_orbit_eV": 2.09, "least_direct_gap_with_spin_orbit_eV": 2.21, "dimensions_of_bonding": 3, "is_polar": false, "nearest_neighbours_Å": {"Cu–O": 1.82, "Y–O": 2.26, "Pb–O": 2.32}, "neighbours": {"Pb": "4 O (2 at 2.32 and 2 at 2.50 Å) and 2 Cu at 3.07 Å [PbO₄, all to one side, with angles of 76, 101 and 134°]", "Y": "6 O (2 at 2.26 and 4 at 2.31 Å) [YO₆ octahedron, angles 78 to 102°]", "Cu": "2 O at 1.82 Å (164° apart) and 2 Pb at 3.07 Å", "O1": "2 Y at 2.26 Å and 2 Pb at 2.32 Å", "O2": "1 Cu at 1.82 Å, 2 Y at 2.31 Å and 1 Pb at 2.50 Å"}, "shortest_distances_of_other_pairs_Å": {"Y–Cu": 3.21, "Pb–Pb": 3.58, "Y–Y": 3.58, "Cu–Cu": 3.58, "Pb–Y": 3.64}, "lowest_mixture_of_other_formulas": [{"formula": "Y2O3", "space_group": "Ia-3", "share_of_atoms": 0.417, "formation_energy_eV_per_atom": -3.871, "structure_is_from": "the Materials Project"}, {"formula": "PbO", "space_group": "P4/nmm", "share_of_atoms": 0.333, "formation_energy_eV_per_atom": -1.248, "structure_is_from": "the Materials Project"}, {"formula": "CuO", "space_group": "C2/c", "share_of_atoms": 0.167, "formation_energy_eV_per_atom": -0.771, "structure_is_from": "the Materials Project"}, {"formula": "Cu", "share_of_atoms": 0.083}], "energy_above_that_mixture_meV_per_atom": 66}, "structure": {"cell": {"a": 3.584, "b": 13.226, "c": 8.188}, "sites": [["Pb", "4c", 0, 0.3166, 0.25], ["Y", "4a", 0, 0, 0], ["Cu", "4c", 0, 0.6285, 0.25], ["O", "4c", 0, 0.9277, 0.25], ["O", "8f", 0, 0.3912, 0.5306]], "relaxed_in": "r²SCAN", "before_relaxation": {"source": "a calculated one from the Open Quantum Materials Database", "space_group": "Cmcm", "cell": {"a": 3.594, "b": 12.512, "c": 8.303}, "sites": [["Pb", "4c", 0, 0.3095, 0.25], ["Y", "4a", 0, 0, 0], ["Cu", "4c", 0, 0.6288, 0.25], ["O", "4c", 0, 0.9288, 0.25], ["O", "8f", 0, 0.3854, 0.5311]]}}, "notes_on_the_results": {"notes": ["Through its 4 O, Pb shares edges with 4 Y, and corners with 2 Pb (Pb–O–Pb 101°). Through its 6 O, Y shares edges with 4 Pb and 2 Y, and corners with 2 Y (Y–O–Y 130°). That count leaves out Cu.", "No moments survive from a start with parallel spins.", "The band gap is indirect, from a point near k = (0.3, 1, 0.5) to the zone-boundary point k = (0.5, 0.5, 0). The least direct gap lies at a point near k = (0.41, 1, 0.4). Here k is in the reciprocal axes of the conventional cell."]}, "run_times": {"relaxation_and_ground_state": ["The learned potential PET-MAD, first guess at the structure, which DFT may not use (12 atoms): 13 s on 4 vCPUs (AMD EPYC).", "r²SCAN single point, 3 runs (12 atoms): from 9 s (48 k-points) to 24 s (60 k-points, spin-polarised) on 4 vCPUs (Intel Xeon), summing to 55 s.", "r²SCAN relaxation (12 atoms, 60 k-points, 5 steps): 17 s on 4 vCPUs (Intel Xeon).", "r²SCAN single point with band energies, 3 runs (12 atoms, 60 k-points): from 15 s (bands at 26 k-points) to 27 s (bands at 83 k-points) on 4 vCPUs (Intel Xeon), summing to 59 s.", "r²SCAN+SOC single point with band energies, 2 runs (12 atoms, 48 k-points): 11 s (bands at 13 k-points) and 11 s (with a search for the band edges over many further k-points) on 16 vCPUs (Intel Xeon).", "Together these used 15 vCPU-minutes."]}}